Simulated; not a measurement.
{"reaction": "GeMe3F → GeMe3 + F", "what": "Loss of F from fluorotrimethylgermane as a radical, in the gas", "ligands": {"Me": "methyl"}, "about": "Each species is calculated as one uncharged molecule in vacuum, in its lowest form found, whatever its form in a real solid, liquid or vapour. Molecules are chosen to fill series, and some have never been made.", "series": ["Loss of F from MMe3F as a radical, in the gas", "Loss of X from GeMe3X as a radical, in the gas", "Loss of F from GeFZ3 as a radical, in the gas", "Loss of F from GeFₙMe₄₋ₙ as a radical, in the gas"], "method": {"program": "Our DFT code, in Gaussian basis sets, with all electrons and scalar relativity (X2C).", "structures": "Shapes, conformers and spins were searched with the learned potential OrbMol-v2. The lowest few of each spin were then relaxed in PBE0-D3(BJ), which also gave the harmonic vibrations. That used x2c-TZVPPall on C and H, and the energies' basis on other atoms.", "energies": "Single points on those structures, each with a search for lower electronic states, in x2c-TZVPPall (quadruple zeta from K on) with added diffuse functions, and with no counterpoise correction. Open shells are unrestricted, and so is a singlet where that lowers it. Each species has the spin that is lowest in ωB97M-V, which is the main method. ωB97M(2) is a double hybrid.", "CCSD(T)": "On restricted Hartree–Fock orbitals, in x2c-TZVPPall, plus MP2's change on going to x2c-QZVPPall with added diffuse functions. Hf to Hg instead have cc-pwCVTZ-PP and cc-pwCVQZ-PP, with core potentials. The valence is correlated, with any shells just under it, and the rest is frozen. It isn't extrapolated to a complete basis.", "ωB97M-V in PySCF": "A repeat in a second code, PySCF, on the same structures, in def2-TZVPPD, which has core potentials beyond Kr and otherwise no relativity.", "thermal_terms": "An ideal gas at 1 bar, of rigid rotors with PBE0-D3(BJ)'s unscaled harmonic vibrations. The entropy of modes under about 100 cm⁻¹ is damped by Grimme's formula. Only one conformer counts, so entropies and free energies of floppy molecules are rough. All the methods share these terms, and the spin–orbit shift.", "charges_and_bond_orders": "Intrinsic charges and spin populations come from our DFT code's own form of intrinsic atomic orbitals, and bond orders are Wiberg–Mayer indices in similar orbitals.", "spin_orbit_coupling": "Only degenerate radicals' first-order lowering is counted, from their PBE0 orbitals, or for a free atom from our DFT code's built-in PBE atom."}, "check_against_measurements": "On 36 measured main-group bond enthalpies (nearly all to H, halogens or alkyls, and none of them to Ga or In), ωB97M-V is off by a mean of 10 kJ/mol (3.1%), and passes the marks that were set beforehand. Its changes between like molecules are 18% off, and 40 of the 40 clear ones have the right sign. The other methods' mean errors are PBE0-D3(BJ) 4.7% on 39, r²SCAN-D4 5.4% on 39, ωB97M(2) 3.3%, CCSD(T) 3.3% on 38. Cases that the two ωB97M functionals were probably fitted to don't count for those.", "check_of_the_search": "Of 139 random reactions that were searched again, with 2.5 times the effort and other random starts, 0 of 263 species and 2 of 32 saddles came out over 4 kJ/mol lower. The largest fall in a barrier was 41 kJ/mol (13%). The reaction enthalpies moved by a mean of 0.1 kJ/mol (0.04%). That leaves out 1 whose repeat hadn't ended.", "products_less_reactants": {"enthalpy_at_298_K_kJ_per_mol": {"ωB97M-V": 559.3, "PBE0-D3(BJ)": 545.0, "r²SCAN-D4": 553.9, "ωB97M(2)": 562.6, "CCSD(T)": 560.9, "ωB97M-V in PySCF": 565.9}, "agreement": "The 6 values agree on its sign. They span 21 kJ/mol, or 4% of ωB97M-V's.", "its_parts_kJ_per_mol": {"ωB97M-V electronic energy": 566.4, "spin–orbit shift": -1.7, "PBE0-D3(BJ) zero-point energy": -8.9, "heating to 298 K": 3.5}, "PBE0-D3(BJ)_entropy_at_298_K_J_per_mol_K": 141, "ωB97M-V_Gibbs_energy_at_1_bar_kJ_per_mol": {"298 K": 517, "500 K": 488, "700 K": 459}, "D3(BJ)_dispersion's_part_of_PBE0's_value_kJ_per_mol": 1.7}, "the_broken_bond_in_PBE0-D3(BJ)": {"ligand": "F", "distances_Å": {"Ge–F": 1.757}, "bond_order": 0.63, "relaxed_force_constant_N_per_m": 382, "ligand's_intrinsic_charge_e": -0.57, "ligand's_Bader_charge_e": -0.75, "electronic_energy_to_part_the_unrelaxed_fragments_kJ_per_mol": 557, "their_relaxation_afterwards_kJ_per_mol": {"the rest": -5, "the ligand": 0}}, "ceilings_on_the_rate": {"method": "A rough ceiling, as no path was searched: the equilibrium constant, times the rate at which the two products would rejoin if every collision of hard spheres 5 Å across did so, and at most kT/h. A barrier to rejoining, a change of spin or the need to line up makes the real rate lower, perhaps by powers of ten. It's the forward rate alone, in the high-pressure limit, so a small molecule at a reactor's pressure can be far slower, and a surface far faster. The rates aren't checked against measurements, and an error of 10 kJ/mol changes one 8-fold at 300 °C. The methods share their entropies, whose error can be tenfold too, and isn't in the spread.", "200 °C": {"log10_of_the_rate_per_s": {"ωB97M-V": -44.4, "PBE0-D3(BJ)": -42.8, "r²SCAN-D4": -43.8, "ωB97M(2)": -44.7, "CCSD(T)": -44.5}, "spread_across_methods_in_powers_of_ten": 1.9, "in_ωB97M-V": {"set_by": "the products' parting", "ΔH_kJ_per_mol": 560, "log10_of_the_prefactor_of_exp(−ΔH/RT)_per_s": 17.5}}, "300 °C": {"log10_of_the_rate_per_s": {"ωB97M-V": -33.6, "PBE0-D3(BJ)": -32.3, "r²SCAN-D4": -33.1, "ωB97M(2)": -33.9, "CCSD(T)": -33.7}, "spread_across_methods_in_powers_of_ten": 1.6, "in_ωB97M-V": {"set_by": "the products' parting", "ΔH_kJ_per_mol": 560, "log10_of_the_prefactor_of_exp(−ΔH/RT)_per_s": 17.4}}, "400 °C": {"log10_of_the_rate_per_s": {"ωB97M-V": -26.0, "PBE0-D3(BJ)": -24.9, "r²SCAN-D4": -25.6, "ωB97M(2)": -26.3, "CCSD(T)": -26.2}, "spread_across_methods_in_powers_of_ten": 1.4, "in_ωB97M-V": {"set_by": "the products' parting", "ΔH_kJ_per_mol": 560, "log10_of_the_prefactor_of_exp(−ΔH/RT)_per_s": 17.4}}}, "species": [{"species": "GeMe3F", "name": "fluorotrimethylgermane", "formula": "C3H9FGe", "spin": "singlet", "starts_relaxed": {"by the learned potential": 16, "by DFT, until clearly higher": 1}, "in_PBE0-D3(BJ)": {"bonds_to_the_centre": [{"ligand": "Me", "count": 3, "distances_Å": {"Ge–C": 1.936}, "bond_order": 0.9, "relaxed_force_constant_N_per_m": 269, "ligand's_intrinsic_charge_e": -0.25}, {"ligand": "F", "count": 1, "distances_Å": {"Ge–F": 1.757}, "bond_order": 0.63, "relaxed_force_constant_N_per_m": 382, "ligand's_intrinsic_charge_e": -0.57}], "angles_degrees": {"C–Ge–C": [114], "C–Ge–F": [105]}, "centre's_charge_e": {"intrinsic": 1.31, "Bader": 1.86}, "dipole_moment_D": 2.69, "highest_filled_level_eV": -8.43, "orbital_gap_eV": 8.08, "zero_point_energy_kJ_per_mol": 294.0, "entropy_at_298_K_J_per_mol_K": 372, "strongest_harmonic_infrared_bands_[cm⁻¹,km/mol]": [[625, 59], [658, 89], [761, 45], [845, 131], [1265, 45]], "atoms_Å": "Ge 0.000 0.000 0.000; C -1.048 -1.539 0.530; H -1.427 -2.062 -0.350; H -1.894 -1.222 1.140; H -0.434 -2.227 1.110; C -1.039 1.380 -0.874; H -1.880 1.668 -0.244; H -0.418 2.257 -1.055; H -1.423 1.019 -1.829; C 1.625 -0.461 -0.945; H 2.223 0.434 -1.118; H 1.390 -0.917 -1.908; H 2.212 -1.167 -0.358; F 0.541 0.723 1.507"}}, {"species": "GeMe3", "name": "trimethylgermanium", "formula": "C3H9Ge", "spin": "doublet", "⟨S²⟩_in_ωB97M-V": 0.751, "starts_relaxed": {"by the learned potential": 16, "by DFT, until clearly higher": 1}, "in_PBE0-D3(BJ)": {"bonds_to_the_centre": [{"ligand": "Me", "count": 3, "distances_Å": {"Ge–C": 1.962}, "bond_order": 0.94, "relaxed_force_constant_N_per_m": 238, "ligand's_intrinsic_charge_e": -0.24}], "angles_degrees": {"C–Ge–C": [110]}, "centre's_charge_e": {"intrinsic": 0.71, "Bader": 1.12}, "centre's_intrinsic_spin_population": 0.85, "dipole_moment_D": 0.63, "highest_filled_level_eV": -5.24, "orbital_gap_eV": 3.33, "zero_point_energy_kJ_per_mol": 285.1, "entropy_at_298_K_J_per_mol_K": 354, "strongest_harmonic_infrared_bands_[cm⁻¹,km/mol]": [[592, 64], [840, 120], [3043, 33], [3132, 24], [3158, 20]], "atoms_Å": "Ge 0.000 0.000 0.000; C 1.305 0.403 -1.408; H 0.815 0.469 -2.379; H 1.784 1.363 -1.193; H 2.074 -0.368 -1.454; C -1.364 1.409 0.058; H -0.885 2.368 0.274; H -2.096 1.201 0.838; H -1.881 1.484 -0.898; C 0.912 -0.106 1.733; H 1.391 0.853 1.950; H 1.676 -0.882 1.718; H 0.201 -0.328 2.529"}}, {"species": "F", "name": "fluorine atom", "formula": "F", "smiles": "[F]", "spin": "doublet", "⟨S²⟩_in_ωB97M-V": 0.752}], "run_times": ["search over shapes, conformers and spins, with the learned potential OrbMol-v2, 2 runs (13 to 14 atoms): 43 to 48 s each on 4 vCPUs (AMD EPYC).", "PBE0-D3(BJ) relaxations and vibrations, in our DFT code, 3 runs (1 to 14 atoms): 4 to 157 s each on 4 vCPUs (AMD EPYC).", "single points in four functionals, with PBE0's charges and bond orders, in our DFT code, 3 runs (1 to 14 atoms): 3 to 118 s each on 4 vCPUs (AMD EPYC).", "CCSD(T) in a triple-zeta basis, and MP2 in a quadruple-zeta one, in our DFT code, 2 runs (13 to 14 atoms): 58 to 96 s each on 16 vCPUs (AMD EPYC).", "CCSD(T) in a triple-zeta basis, and MP2 in a quadruple-zeta one, in our DFT code (1 atoms): 4 s on 4 vCPUs (AMD EPYC).", "PBE0-D3(BJ) single points of the two unrelaxed fragments, in our DFT code (13 atoms): 7 s on 4 vCPUs (AMD EPYC)."]}